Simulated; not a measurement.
{"formula": "Sr2PH", "space_group": "P2_1/c", "property": "refractive index and optical absorption", "method": {"name": "r²SCAN by independent particles, moved to HSE06's gap, without excitons, local fields, phonons or spin–orbit coupling", "program": "dft", "known_error": "In our tests on 54 crystals with direct gaps over 1.2 eV, it missed the refractive index measured below the gap by 3% on average, while Abbe numbers were about a quarter too high, and absorption near the edge was often only half the measured."}, "notes": ["The onsets share the error of HSE06's gap. In our tests on 150 semiconductors to which it gave 1 to 4 eV, HSE06 missed the measured gap by 0.3 eV on average, and was up to about 1 eV too narrow in ionic ones.", "Coordinates of k are in the reciprocal axes of the conventional cell.", "The remaining notes are on the crystal's structure and ground state.", "The gap in r²SCAN is typically 20 to 30% too narrow, by our tests."], "values": {"refractive_index_at_long_wavelengths": 2.41, "electronic_permittivity": 5.83, "refractive_index_at_589_nm": 2.72, "refractive_index_at_589_nm_by_polarisation": {"at 6° from c": 2.69, "along b": 2.7, "nearly perpendicular to the bc plane": 2.77}, "birefringence_at_long_wavelengths": 0.035, "birefringence_at_589_nm": 0.075, "abbe_number": null, "onset_of_direct_absorption_at_1_per_μm_eV": 2.47, "onset_above_band_gap_eV": 0.16, "onset_of_direct_absorption_at_10_per_μm_eV": 2.81, "direct_absorption_at_589_nm_per_μm": 0, "efficiency_of_an_ideal_solar_cell_0.5_μm_thick_by_direct_absorption_percent": 12.0}, "structure": {"cell": {"a": 7.302, "b": 7.884, "c": 7.114, "beta": 103.63}, "sites": [["Sr", "4e", 0.0692, 0.1245, 0.2685], ["Sr", "4e", 0.4193, 0.7402, 0.4845], ["P", "4e", 0.2982, 0.0612, 0.6884], ["H", "4e", 0.1414, 0.6517, 0.631]], "relaxed_in": "r²SCAN", "starting_structure": "a calculated one from the Alexandria database"}, "ground_state": {"method": "r²SCAN", "program": "dft", "energy_above_hull_meV_per_atom": 0, "magnetic_order": "none"}, "notes_on_the_results": {"notes": ["Every transition is moved up by 0.39 eV, which makes the least direct gap 2.45 eV, as in HSE06. The band gap in HSE06 is 2.31 eV, and without phonons nothing is absorbed between the two.", "The transition across r²SCAN's least direct gap, at the zone-boundary point k = (0.5, 0, 0), is allowed: its Kane energy 2|p|²/m is 1.22 eV, as a mean over polarisations.", "Some polarisation reaches 1 per μm at 2.45 eV, and at 2.70 eV all of them do, a spread of 0.25 eV. The first polarisation lies at 12° from a and the last nearly perpendicular to the ab plane, 74° apart.", "Up to 9 eV, the mean ε₂, smoothed by 0.1 eV, has peaks of 8.3 at 3.5 eV and 6.0 at 6.2 eV.", "The mean index rises by 0.4192 from 656 to 486 nm, for an Abbe number of 4.1, which doesn't count, since the crystal absorbs at or near those wavelengths.", "Sunlight (AM1.5G) offers 8.8 mA/cm² above the band gap of 2.31 eV, of which a film 500 nm thick on a mirror, with no reflection at its front, absorbs 6.5 by direct transitions. With only the radiative loss of a perfect absorber with that gap, a film's efficiency would be 12.0%."]}, "run_times": {"this_property": ["HSE06 single point with band energies (16 atoms, 30 k-points, bands at 7 k-points): 24 s on 16 vCPUs (Intel Xeon).", "r²SCAN single point with independent-particle optics (16 atoms, 40 k-points, 165 bands, k·p interpolation between the k-points): 2.7 min on 4 vCPUs (Intel Xeon).", "r²SCAN single point with independent-particle optics (16 atoms, 40 k-points, 1 k-point for the optics, 68 empty bands): 29 s on 4 vCPUs (Intel Xeon).", "Together these used 19 vCPU-minutes."]}}